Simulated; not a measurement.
{"formula": "Ti6NiGe2", "space_group": "P-62m", "property": "electric field gradients and quadrupole couplings", "method": {"name": "r²SCAN", "program": "our DFT code", "known_error": "In our tests on 74 crystals, none a known magnet or with a U, 83 quadrupole couplings lay typically 10% from the measured ones, but small ones can be far off, and in four salts with nearly degenerate d orbitals Fe's Mössbauer splittings were mostly 1.6 to 3 times too large."}, "notes": ["The gradients are for atoms at rest. Vzz is the tensor's principal value of largest size. A coupling is the size of eQVzz/h, for the isotope's tabulated quadrupole moment Q (Stone, IAEA, INDC(NDS)-0833, 2021). A site's number counts its element's sites in the structure's order.", "The gradient at Ni is less sure than the known error says. In our repeats of gradients over 0.3 × 10²¹ V/m² that passed our other checks, our DFT code's and VASP's sizes differed by over a quarter at 17 of 48 sites of Ni and 12 of 44 of Ir, against 4% of all others.", "The remaining notes are on the crystal's structure and ground state.", "r²SCAN can give a metal moments that are too large, or that the real one lacks, and can choose the wrong order."], "caution": "Some of these results are doubtful; see the notes after them.", "structure": {"cell": {"a": 7.081, "c": 3.27}, "sites": [["Ti", "3f", 0.4045, 0, 0], ["Ti", "3g", 0.7469, 0, 0.5], ["Ni", "1a", 0, 0, 0], ["Ge", "2d", "1/3", "2/3", 0.5]], "relaxed_in": "r²SCAN", "starting_structure": "a guess, made by putting other elements into a known structure and scaling its cell"}, "values": {"sites": {"Ti1": {"Vzz_1e21_V_per_m2": 2.56, "asymmetry": 0.21, "Vzz_axis": "at right angles to c", "isotope": "49Ti", "quadrupole_coupling_size_MHz": 15.3, "highest_NQR_line_MHz": 3.26}, "Ti2": {"Vzz_1e21_V_per_m2": -1.26, "asymmetry": 0.91, "Vzz_axis": "along c", "isotope": "49Ti", "quadrupole_coupling_size_MHz": 7.55, "highest_NQR_line_MHz": 1.48}, "Ni": {"Vzz_1e21_V_per_m2": 8.44, "asymmetry": 0.07, "isotope": "61Ni", "quadrupole_coupling_size_MHz": 33.1, "highest_NQR_line_MHz": 16.6}, "Ge": {"Vzz_1e21_V_per_m2": 8.75, "asymmetry": 0.01, "isotope": "73Ge", "quadrupole_coupling_size_MHz": 41.4, "highest_NQR_line_MHz": 6.91}}}, "ground_state": {"method": "r²SCAN", "program": "our DFT code", "energy_above_hull_meV_per_atom": 0, "magnetic_order": "antiferromagnetic"}, "notes_on_the_results": {"notes": ["At Ni and Ge, a coarser mesh of k-points may change the gradient by up to a quarter, or by 0.04 × 10²¹ V/m² where it is small.", "The gradients are those of the magnetic state, whose order, uneven filling of the orbitals or slight distortion can give a site a gradient or an asymmetry that the structure's symmetry forbids. Where it makes a site's atoms differ, the largest is given. Vzz runs from +2.32 to +2.56 at Ti1. An NQR line leaves out the hyperfine field of that order, which would split it.", "Where the asymmetry is near 1, Vzz's sign and axis say little."]}, "run_times": {"this_property": ["Our DFT code, r²SCAN single point with electric field gradients, 2 runs (18 atoms, spin-polarised): 69 s (300 k-points) and 2.5 min (720 k-points) on 16 vCPUs (AMD EPYC)."]}}